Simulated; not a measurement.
{"formula": "CaMgAg2Ga2", "space_group": "P-3m1", "property": "plasma frequency and Fermi velocity", "method": {"name": "r²SCAN", "program": "The DFT code and BoltzTraP2 26.3.1", "known_error": "In our tests on 28 metals, its plasma frequencies missed the measured ones by 13% in the median and were mostly too high, most of all in the magnets Fe and FeSn, at 1.7 and 2.6 times the measured."}, "notes": ["BoltzTraP2 interpolated the bands from 238 irreducible k-points. The sums over the Fermi surface are at 300 K, without spin–orbit coupling. The plasma frequency is Drude's, unscreened. All electrons are taken to have one mean free path λ, which isn't calculated. Correlations that make electrons heavier are left out."], "values": {"plasma_frequency_eV": 5.8, "rms_fermi_velocity_1e5_m_per_s": 8.5, "resistivity_times_mean_free_path_1e-16_ohm_m2": 13.1, "lowest_plasma_frequency_eV": 3.76, "highest_plasma_frequency_eV": 6.58, "resistivity_times_mean_free_path_along_best_axis_1e-16_ohm_m2": 10.5, "resistivity_times_mean_free_path_along_worst_axis_1e-16_ohm_m2": 25.6}, "structure": {"cell": {"a": 4.472, "c": 7.107}, "sites": [["Ca", "1a", 0, 0, 0], ["Mg", "1b", 0, 0, 0.5], ["Ag", "2d", "1/3", "2/3", 0.3123], ["Ga", "2d", "1/3", "2/3", 0.7217]], "relaxed_in": "r²SCAN", "starting_structure": "a calculated one from the Alexandria database"}, "ground_state": {"method": "r²SCAN", "program": "dft", "energy_above_hull_meV_per_atom": 68, "magnetic_order": "none"}, "notes_on_the_results": {"notes": ["The plasma frequency is 6.58 eV in the ab plane and 3.76 along c, with a root mean square of 5.80. On their own k-mesh, these sums have 0.37 states per eV and atom at the Fermi level.", "The resistivity times λ is 10.5 × 10⁻¹⁶ Ω m² in the ab plane and 25.6 along c, with a harmonic mean of 13.1."]}, "run_times": {"this_property": ["r²SCAN single point with band energies, 2 runs (6 atoms, 450 k-points): 14 s (bands at 82 k-points) and 21 s (bands at 238 k-points) on 4 vCPUs (AMD EPYC).", "r²SCAN single point with band energies (6 atoms, 450 k-points, bands at 320 k-points): 11 s on 16 vCPUs (AMD EPYC).", "BoltzTraP2, band interpolation and Boltzmann transport, 2 runs (6 atoms, 5 bands): 14 s (82 irreducible k-points) and 17 s (238 irreducible k-points) on 4 vCPUs (AMD EPYC).", "Together these used 7.3 vCPU-minutes."]}}